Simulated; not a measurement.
{"formula": "NbVNi", "space_group": "Imma", "property": "magnetic ground state among collinear orders", "method": {"name": "r²SCAN", "program": "dft", "known_error": "On metals of V to Ni other than oxides and halides in our tests, it told rightly whether a magnet has a net moment or is an antiferromagnet in 82 of 96, made strong magnets' net moments 14% too large on average, and gave moments to 13 of 22 that have no magnetic order. Its competing phases and elements may have used any of our builds. Put on one zero, their energies agreed within 0.13 meV per atom in nine of ten, but about one magnetic run in fifty ended in another state."}, "notes": ["The moments are spins alone, and a site's is that within a sphere whose radius is about 0.4 of its atom's shortest bond.", "Moments that are too large can reverse the polarisation's sign, as they do in iron.", "In our tests r²SCAN made most magnetic metals' net moments too large, a few by over half. A weak moment can be several times too large, and even a large one may not be real."], "caution": "Some of these results are doubtful; see the notes after them.", "values": {"magnetic_order": "ferromagnetic", "kind_of_order_is_decided_in_this_method": true, "net_moment_μB_per_formula_unit": 0.8, "magnetisation_T": 0.22, "site_moments_μB": {"Nb": 0.07, "V": 0.32, "Ni": 0.36}, "spin_polarisation_at_fermi_level_percent": -1, "list_of_orders": [{"order": "parallel spins", "energy_meV_per_magnetic_atom": 0}, {"order": "spins opposed in all of the Ni–Ni pairs at 4.23 Å (no moment on V and 0.2 μB on Ni)", "energy_meV_per_magnetic_atom": 5.9}, {"order": "parallel spins on Ni with the smaller Ni opposed (no moment on V and 0.2 μB on only half of the Ni)", "energy_meV_per_magnetic_atom": 5.9}, {"order": "no moments", "energy_meV_per_magnetic_atom": 6.5}]}, "structure": {"cell": {"a": 4.794, "b": 4.988, "c": 6.972}, "sites": [["Nb", "4e", 0, 0.25, 0.623], ["V", "4c", 0.25, 0.25, 0.25], ["Ni", "4a", 0, 0, 0]], "relaxed_in": "r²SCAN", "starting_structure": "a calculated one from the Alexandria database"}, "ground_state": {"method": "r²SCAN", "program": "dft", "energy_above_hull_meV_per_atom": 44}, "notes_on_the_results": {"notes": ["By their coarse meshes of k-points, the list's energies can be several meV off.", "The polarisation is averaged over about 0.1 eV, and is negative since it favours the minority spin.", "The crystal lies 44 meV per atom above another structure of this formula, one from our own calculations in space group Ama2.", "DFT often gives a metal weak moments that the real one lacks, so this one's may not be real.", "This is the lowest state found from 11 collinear starts. The list's distances and energies, per V or Ni atom, are from rougher runs with fewer k-points, on the structure relaxed from parallel spins."]}}